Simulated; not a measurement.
{"formula": "YbB12", "space_group": "Fm-3m", "property": "orbital make-up of the electronic states", "method": {"name": "r²SCAN, with Löwdin's projections of the states", "program": "our DFT code", "known_error": "In our tests on 61 crystals, our DFT code and VASP agreed within 0.05 eV on a centre and 1 point on a share nine times in ten, but another choice of orbitals often changes a share by 10 to 60% of itself, and typically moves a centre by 0.1 eV, or by 0.3 for an early metal's d and 0.7 for a metal's p."}, "notes": ["Our DFT code projects the states on free atoms' orbitals, made orthogonal by Löwdin's method, and our own script averages over energy, so counts and shares are approximate.", "A shell's centre is the mean energy of the middle 80% of its filled states, over all its element's atoms, and its marks are the means around their 10% and 90% points. Its count includes its share of the bonds, so a formally empty shell has one too.", "Energies are from the Fermi level, and states are counted down to −12 eV, or −17 for Yb 5d and B 2p. A shell may have gaps between its marks, so its centre is a mean and needn't be a level. Weight in a distant band can pull a mark far out, and the centre too.", "Densities of states are of both spins, and are converged to about 5%, except beside narrow peaks and in dips. Those at the Fermi level are averaged over about 0.1 eV, so beside a steep edge they take in its tail.", "The rest of the states lies in shells that aren't named, such as most elements' outer s, or in no orbital, as between the atoms. Most metals' empty p shells aren't projected on, so their neighbours' counts and shares take in part of that weight.", "The d shell of Yb is wide enough to take in part of the neighbours' states, so its weight in the filled states and at the Fermi level can be too high.", "These states are calculated without spin–orbit coupling, which would split Yb 4f.", "The remaining notes are on the crystal's structure and ground state.", "r²SCAN binds trivalent Yb too weakly, by about 0.6 eV for each Yb atom beyond its usual error, and divalent YbCl₂ by 0.4, in our tests against measurement. It also puts Yb's filled 4f levels too high, which narrows the gap of a compound of divalent Yb or closes it."], "caution": "The crystal's structure or ground state is in some doubt; see the notes after the results.", "structure": {"cell": {"a": 7.464}, "sites": [["Yb", "4a", 0, 0, 0], ["B", "48i", 0.5, 0.1688, 0.1688]], "relaxed_in": "r²SCAN", "starting_structure": "a measured one from the Crystallography Open Database"}, "values": {"filled_shells": {"Yb 5d": {"electrons_per_atom": 1.8, "centre_eV": -5.49, "lower_mark_eV": -12.4, "upper_mark_eV": -1.1}, "Yb 4f": {"electrons_per_atom": 13.5, "centre_eV": -0.55, "lower_mark_eV": -0.9, "upper_mark_eV": -0.2}, "B 2p": {"electrons_per_atom": 2.3, "centre_eV": -4.61, "lower_mark_eV": -10.4, "upper_mark_eV": -1.3}}, "states_at_the_fermi_level_per_eV_per_atom": 0.26, "mean_states_per_eV_per_atom_in_ranges_from_the_fermi_level": {"−1.5 to 0 eV": 0.89, "−0.3 to 0 eV": 0.74, "0 to 0.3 eV": 0.1, "0 to 1.5 eV": 0.084}, "shares_at_the_fermi_level_percent": {"Yb 4f": 83, "B 2p": 14, "Yb 5d": 1, "the rest": 1}, "states_at_the_fermi_level_per_eV_per_atom_of_its_element": {"Yb 5d": 0.049, "Yb 4f": 2.83, "B 2p": 0.039}}, "ground_state": {"method": "r²SCAN", "program": "our DFT code", "energy_above_hull_meV_per_atom": 33, "magnetic_order": "antiferromagnetic"}, "notes_on_the_results": {"notes": ["Within 1.5 eV of the Fermi level the density of states, per eV and atom and averaged over about 0.1 eV, is highest (2.02) at −0.65 eV. It stays above half of that from −0.83 to −0.33 eV. Within 1.5 eV of the Fermi level it is lowest (0.067) at +0.55 eV.", "The remaining notes are on the crystal's structure and ground state.", "DFT often gives a metal weak moments that the real one lacks, so this one's may not be real.", "Spin–orbit coupling takes the ground state's largest spin moment from 0.26 to 0.14 μB."]}, "run_times": {"this_property": ["Our DFT code, r²SCAN single point with density of states (26 atoms, 8×8×8 k-mesh, 15×15×15 k-mesh for the density of states, spin-polarised): 61 s on 16 vCPUs (AMD EPYC)."]}}